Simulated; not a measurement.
{"formula": "CaLaIn2", "space_group": "Fm-3m", "property": "Bader charges", "method": {"name": "r²SCAN, with Bader's analysis of the density", "program": "our DFT code", "known_error": "In our tests on over 100 crystals, our DFT code's and VASP's mean charges of an element differed by 0.01 e in the median, and by about 0.3 e at most, in perchlorates, where our DFT code's match a calculation with all the electrons."}, "notes": ["A Bader charge is not an oxidation state: in a salt it's usually smaller, and in an alloy it also counts how the atoms share the space.", "Our own script averages the atoms' charges, and gives any maximum of the density on a bond between two like atoms of a non-metal or metalloid to those atoms.", "Electrons between the atoms, as in an electride, count as an atom's unless the density has a maximum there."], "structure": {"cell": {"a": 7.81}, "sites": [["Ca", "4a", 0, 0, 0], ["La", "4b", 0.5, 0.5, 0.5], ["In", "8c", 0.25, 0.25, 0.25]], "relaxed_in": "r²SCAN", "starting_structure": "a calculated one from the Alexandria database"}, "values": {"mean_charges_e": {"Ca": 1.32, "La": 1.22, "In": -1.27}, "mean_basin_volumes_Å3": {"Ca": 15.6, "La": 26.5, "In": 38.5}}, "ground_state": {"method": "r²SCAN", "program": "our DFT code", "energy_above_hull_meV_per_atom": 7, "magnetic_order": "none"}, "run_times": {"this_property": ["Our DFT code, r²SCAN single point with Bader charges (4 atoms, 12×12×12 k-mesh): 10 s on 4 vCPUs (AMD EPYC)."]}}